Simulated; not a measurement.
{"formula": "SrGa2O4", "space_group": "P2_1", "property": "point defect", "of": {"defect": "Mg on Ga's site", "site": ["Ga", "2a", 0.2942, 0.333, 0.8094]}, "method": {"name": "r²SCAN supercell at one k-point, searched from several starting structures in PBEsol, relaxed in VASP, given its energies by single points in our DFT code, corrected for its size, and set against HSE06's band edges", "program": "VASP 6.6.1 for the supercells' structures, with our DFT code for their energies, our DFT code for the band edges and the permittivity, and pydefect 0.10.1 for the correction", "known_error": "Twenty-four acceptors' levels were 0.26 eV from measured ones on average, and mostly too deep; formation energies were 0.5 eV off for Schottky and Frenkel pairs, nearly all in halides, and a like calculation of neutral oxygen vacancies was 0.8 eV off. All those tests but the oxygen vacancies' had VASP's energies for the supercells, and not our DFT code's. The cells weren't relaxed again in our DFT code, which would usually change the energies only slightly. A capture's relaxation and emission peak are more sensitive to that."}, "notes": ["The remaining notes are on the crystal's structure and ground state.", "The gap in r²SCAN is typically 20 to 30% too narrow, by our tests."], "caution": "Some of these results are doubtful; see the notes after them.", "values": {"host_band_gap_eV": 4.81, "stable_charges": null, "transition_levels": [{"charges": "+2/+1", "above_valence_band_eV": null, "below_conduction_band_eV": null}, {"charges": "+1/0", "above_valence_band_eV": null, "below_conduction_band_eV": null}, {"charges": "0/-1", "above_valence_band_eV": 1.39, "below_conduction_band_eV": 3.42}], "formation_energy_with_fermi_level_at_valence_band_top_eV": {"+2": null, "+1": null, "0": 2.38, "-1": 3.77}, "formation_energy_with_fermi_level_in_mid_gap_eV": 1.36, "growth_for_these_energies": {"favours_the_defect": "most", "chemical_potentials_from_elements_at_0_K_eV": {"Mg": -4.9, "Ga": -3.72}, "in_equilibrium_with": ["O₂ gas at 1000 K and 1 bar", "solid Sr₃Ga₄O₉ from the Materials Project", "solid MgGa₂O₄ from OQMD"]}, "unpaired_electrons": {"+2": null, "+1": 0, "0": 1, "-1": 0}, "capture_of_a_carrier": {"charge_before": 0, "captures": "electron", "zero_phonon_line_eV": 3.42, "relaxation_energy_eV": 1.21, "mean_phonon_energy_meV": 52, "huang_rhys_factor": 23.3, "classical_barrier_to_nonradiative_capture_eV": 1.01, "emission_peak_if_radiative_eV": 2.21, "emission_width_at_300_K_eV": 0.68}}, "structure": {"cell": {"a": 5.316, "b": 8.984, "c": 8.496, "beta": 93.77}, "sites": [["Sr", "2a", 0.1964, 0, 0.0361], ["Sr", "2a", 0.2459, 0.008, 0.49], ["Ga", "2a", 0.1927, 0.6756, 0.3242], ["Ga", "2a", 0.2239, 0.6726, 0.7159], ["Ga", "2a", 0.2694, 0.3449, 0.2024], ["Ga", "2a", 0.2942, 0.333, 0.8094], ["O", "2a", 0.0627, 0.7931, 0.852], ["O", "2a", 0.0894, 0.4841, 0.7298], ["O", "2a", 0.0961, 0.7361, 0.5201], ["O", "2a", 0.1165, 0.1568, 0.7898], ["O", "2a", 0.3419, 0.4925, 0.3469], ["O", "2a", 0.3694, 0.4075, 0.0103], ["O", "2a", 0.3944, 0.8293, 0.2699], ["O", "2a", 0.4293, 0.1685, 0.2643]], "relaxed_in": "r²SCAN", "starting_structure": "a guess, made by putting other elements into another crystal's structure, and relaxing or resizing it with learned potentials"}, "ground_state": {"method": "r²SCAN", "program": "our DFT code", "energy_above_hull_meV_per_atom": 7, "magnetic_order": "none"}, "notes_on_the_results": {"notes": ["Charges from +3 to −1 were calculated, in a supercell of 56 atoms whose images lie 9.7 Å apart. There, at one mean-value k-point, away from Γ, VASP relaxed 21 defect structures with PBEsol, and then, with r²SCAN, the best at each charge that the defect held. A relaxation stops, often at its first step in the second functional, once it is predicted to gain under 4 meV more in the first or 8 meV in the second, and that gain is counted. One that runs out of steps may have up to 50 meV left. The size correction (after Kumagai and Oba) uses a static permittivity of 7.8 to 11.1 by axis. Of three sites it is on the one that is lowest at a charge of −1, by 0.04 and 0.09 eV in PBEsol. Its other charges were started only there, and on another site its levels may differ. Of the four sites that Ga has, only three were calculated.", "Aligned by the mean electrostatic potential, HSE06's valence-band top lies 0.77 eV below r²SCAN's, and its conduction-band bottom 0.34 eV above r²SCAN's, whose gap is 3.70 eV with the supercell's settings. Unless it is said below, a deep level stays put while those edges move, so its depth changes by that edge's shift.", "The formation energies and levels are from single points in our DFT code with r²SCAN, at the same k-point, on the structures that VASP relaxed: the perfect cell's and the defect's at charges of +3, +2, +1, 0 and −1. The elements' energies are our DFT code's too, as the chemical potentials are. The structures, the spins, the orbitals that decide which states count and the relaxation that follows a capture are VASP's. So are r²SCAN's own gap and band edges above.", "At a charge of −1, it has 4 O at 1.90 to 1.95 Å, where Ga had 4 O at 1.84 Å. At a charge of 0, with one unpaired electron and 86% of the atoms' spin on two O, it has 4 O at 1.87 to 1.97 Å, where Ga had 4 O at 1.84 Å. At a charge of +2, with one unpaired electron and 75% of the atoms' spin on two O, it has 4 O at 1.87 to 2.02 Å, where Ga had 4 O at 1.84 Å, and lies 0.3 Å off the site, and one O atom has moved 2.5 Å off its site, and two O have formed a bond of 1.42 Å.", "At a charge of 0 the defect can capture an electron from the conduction-band bottom, which frees 3.42 eV. The atoms then move, by 3.4 amu^½ Å in mass-weighted distance, and give 1.21 eV to phonons, so the emission peaks at 2.21 eV. Of that relaxation, 0.43 eV is the correction for the cell's size, mostly for the ions' polarisation beyond it. The motion and its forces are only those within the cell. By the forces that set off that motion, the phonons' mean energy is 52 meV, and so the Huang–Rhys factor is 23. That makes the band 0.59 eV wide at half its height in the cold, and 0.68 eV at 300 K. The two states' parabolas cross 1.0 eV up, which is the classical barrier to capture without light. Any error in HSE06's gap passes into these energies. Stiff modes rule the phonons' mean energy, so the Huang–Rhys factor is a lower bound. In our tests in GaN, this method's emission peaks were 0.15 to 0.9 eV too low.", "The closed shell at a charge of +1 came out unstable beside a stable open one, from whose structure it wasn't started. So a lower form or spin of it may have been missed, and its energy and levels aren't settled.", "These numbers aren't settled, and are only for information. With the Fermi level at the valence-band top, the formation energy came out at 2.48 eV at a charge of +1.", "O₂ is taken as no richer than at 1000 K and 1 bar, and all else is at 0 K. With the Fermi level less than 1.04 eV below the conduction-band bottom its energy is below zero, so it would form until it had pushed the Fermi level back.", "Its structure at a charge of +1 isn't described here, and may differ by bonds that are broken or made. Only the nearest neighbours are listed, so longer bonds may be left out. HSE06 often makes so wide a gap too narrow, by a few tenths of an eV or, in the widest, by over 2 eV, so levels may lie further from one edge or both than is given, and one just inside the true gap may be missed. The edges' error also passes into the formation energies of charged states, and of those with a shallow or localised carrier.", "With two or more holes, this defect may have a lower structure than the search found, since two O atoms can then bond, and not every pair was tried. So the values that this is likeliest to change aren't given, and the others are for the structures that were found.", "The remaining notes are on the crystal's structure and ground state.", "The crystal lies 7 meV per atom above another structure of this formula, one from the Materials Project in space group P2_1/c."]}, "run_times": {"this_property": ["Our DFT code, r²SCAN single point (28 atoms, 24 k-points): 35 s on 4 vCPUs (Intel Xeon).", "Our DFT code, HSE06 single point (28 atoms, 16 k-points): 3.2 min on 16 vCPUs (Intel Xeon).", "Our DFT code, r²SCAN single point with band energies (28 atoms, 54 k-points, bands at 4 k-points): 11 s on 16 vCPUs (AMD EPYC).", "Our DFT code, r²SCAN DFPT Γ-point phonons, permittivity and Born charges with their ground state (28 atoms, 24 k-points, further k-points of its own for the field's response): 6.7 min on 16 vCPUs (Intel Xeon).", "pydefect, finite-size charge corrections, 24 runs: 1 to 3 s each on 4 vCPUs, summing to 56 s.", "Our DFT code, r²SCAN single point, 6 runs (56 atoms, 1 k-point): from 15 s (charged cell) to 69 s (spin-polarised, charged cell) on 4 vCPUs (Intel Xeon), summing to 4.4 min.", "Its runs, timed or not, include those on the perfect crystal, and any on an element, but not those behind its hull of competing phases."]}}